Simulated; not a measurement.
{"formula": "SrHfN2", "space_group": "I-42d", "property": "orbital make-up of the electronic states", "method": {"name": "r²SCAN, with Löwdin's projections of the states", "program": "our DFT code", "known_error": "In our tests on 61 crystals, our DFT code and VASP agreed within 0.05 eV on a centre and 1 point on a share nine times in ten, but another choice of orbitals often changes a share by 10 to 60% of itself, and typically moves a centre by 0.1 eV, or by 0.3 for an early metal's d and 0.7 for a metal's p."}, "notes": ["Our DFT code projects the states on free atoms' orbitals, made orthogonal by Löwdin's method, and our own script averages over energy, so counts and shares are approximate.", "A shell's centre is the mean energy of the middle 80% of its filled states, over all its element's atoms, and its marks are the means around their 10% and 90% points. Its count includes its share of the bonds, so a formally empty shell has one too.", "What a shell has below the lowest energy that is counted, as in the 2s bands of N, O and F, is left out, so its count can be short.", "Energies are from the valence-band top, and states are counted down to −12 eV. A shell may have gaps between its marks, so its centre is a mean and needn't be a level. Weight in a distant band can pull a mark far out, and the centre too.", "The shares of the highest filled and the lowest empty state are means over any states that are degenerate with them. Those within 0.3 eV can differ, since a flatter band nearby can outweigh that state.", "The empty d shell of Sr is projected on for the shares, and not for the counts.", "The d shell of Sr is wide enough to take in part of the neighbours' states, so its weight in the filled states can be too high.", "These states are calculated without spin–orbit coupling, which would split Hf 5d.", "The remaining notes are on the crystal's structure and ground state.", "The gap in r²SCAN is typically 20 to 30% too narrow, by our tests."], "caution": "Some of these results are doubtful; see the notes after them.", "structure": {"cell": {"a": 5.765, "c": 8.469}, "sites": [["Sr", "4a", 0, 0, 0], ["Hf", "4b", 0, 0, 0.5], ["N", "8d", 0.3242, 0.25, 0.125]], "relaxed_in": "r²SCAN", "starting_structure": "a calculated one from the Alexandria database"}, "values": {"filled_shells": {"Hf 5d": {"electrons_per_atom": 2.2, "centre_eV": -2.06, "lower_mark_eV": -2.8, "upper_mark_eV": -1.0}, "N 2p": {"electrons_per_atom": 4.4, "centre_eV": -1.51, "lower_mark_eV": -2.7, "upper_mark_eV": -0.4}}, "shares_within_0.3_eV_of_the_valence_band_top_percent": {"N 2p": 88, "Sr 4d": 5, "Hf 5d": 3, "the rest": 5}, "shares_within_0.3_eV_of_the_conduction_band_bottom_percent": {"Hf 5d": 9, "Sr 4d": 3, "N 2p": 2, "the rest": 86}, "shares_of_the_highest_filled_state_percent": {"N 2p": 93, "Sr 4d": 2, "Hf 5d": 1, "the rest": 4}, "shares_of_the_lowest_empty_state_percent": {"Hf 5d": 6, "Sr 4d": 2, "the rest": 92}}, "ground_state": {"method": "r²SCAN", "program": "our DFT code", "energy_above_hull_meV_per_atom": 75, "magnetic_order": "none"}, "notes_on_the_results": {"notes": ["The rest of the states lies in shells that aren't named, such as most elements' outer s, or in no orbital, as between the atoms. At the conduction-band bottom it is so large that the named shells are a poor description. Most metals' empty p shells aren't projected on, so their neighbours' counts and shares take in part of that weight.", "The remaining notes are on the crystal's structure and ground state.", "The crystal lies 75 meV per atom above another structure of this formula, one from the Materials Project in space group P4/nmm.", "Another structure of this formula, one from the Materials Project in space group R-3m, lies 57 meV per atom below the crystal."]}, "run_times": {"this_property": ["Our DFT code, r²SCAN single point with density of states, 2 runs (8 atoms, 6×6×6 k-mesh, 13×13×13 k-mesh for the density of states): 16 to 17 s each on 16 vCPUs (AMD EPYC).", "Of these, the runs added for the analysis of the shells (methods run: r²SCAN) used 4.5 vCPU-minutes.", "Of these, the runs added for the analysis of the band edges (methods run: r²SCAN) used 4.3 vCPU-minutes.", "A calculation may also rest on runs that weren't added for it."]}}